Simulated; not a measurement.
{"title": "On NiCl₂(10-14), one Ni atom takes 1 hfac in exchange for the surface's halide", "sort": "ligand exchange", "process": "A model of a step in thermal atomic layer etching. Materials and reagents are varied systematically, so this pair needn't be a known or workable etch.", "surface": "NiCl₂(10-14). The reacting atom is one of the top Ni atoms, chosen for its low coordination. It starts with 5 Cl as neighbours, of which no Cl is terminal.", "notation": "Each energy is that of its equation's right side less the left, so it's negative where energy is released. What isn't in square brackets is a gas. hfac is hexafluoroacetylacetonate.", "series": [{"series": "On chlorides, heavier halides and chlorinated surfaces, a metal atom takes 1 hfac in exchange for the surface's halide", "what_changes": "the surface", "here": "NiCl₂(10-14)"}, {"series": "On the (10-14) face of a dichloride of the CdCl₂ type, a metal atom takes 1 hfac in exchange for the surface's halide", "what_changes": "the compound", "here": "NiCl₂"}, {"series": "On NiCl₂(10-14), one Ni atom takes 1 of an anionic ligand in exchange for the surface's halide", "what_changes": "the ligand", "here": "hfac"}, {"series": "On NiCl₂(10-14), one Ni atom takes one hfac after another", "what_changes": "their number", "here": 1}], "method": {"slab": "The slab was cut from the crystal, at r²SCAN+rVV10's lattice, as a stoichiometric and nonpolar one whose ending the learned potential PET-MAD chose. Both its sides were relaxed in r²SCAN+rVV10 before its lowest atoms were held. Its ions start in high spin, all parallel. The searches for lower electronic states keep that order, and no Hubbard U is used. For this record DFT relaxed all but the 18 held atoms of the slab's 72 (Ni₂₄Cl₄₈), in a periodic cell of 12.48 by 12.48 Å at 112° (1.44 nm²) that is 27.5 Å high.", "dft": "Plane-wave PAW DFT in our DFT code, with a cutoff of 570 eV (around which the plane waves fade out), the Γ point alone, Gaussian smearing of 0.02 eV and a dipole correction. Each gas is one molecule in a box, at the same cutoff. Structures were converged on r²SCAN+rVV10's own forces, to 0.03 eV/Å unless a doubt says otherwise, by our optimiser, in which a learned potential only chooses the next point. Each energy is then a single point with a search for lower electronic states, magnetic ones included. The values in HSE06-D3(BJ), rev-vdW-DF2, RPBE and ωB97M-V are such single points on r²SCAN+rVV10's structures, and not those methods' own minima or saddles. RPBE has no dispersion term, so can put a state that dispersion binds, as it does a large adsorbed molecule, far too high.", "search": "Each changed surface was searched with the potential PET-MAD-S 1.6, learned from r²SCAN without spin, with D3(BJ) added, in 144 to 480 relaxations from random starts, short hot dynamics, ligands placed anew and hops of anions. That potential was shown Mg in place of Ni, and Zn for the reacting atom. The lowest forms were then annealed and ranked again by a second learned potential, for further starts. Only forms in which every ligand is whole and bonded to the reacting atom, and no other metal atom has moved by over 1.6 Å, were counted. Those counts include a deeper search, from new starts and with more moves of anions, for the surface without its Ni atom and 2 Cl. The vacancy was also searched without the limit on moves, which gained 0.1 eV at most. Molecules' shapes and spins were searched with the learned potential OrbMol-v2. DFT relaxed the lowest one or few of each, and its own lowest is given. A lower form may exist.", "crystal": "The bulk crystal is NiCl₂ in the space group R-3m, relaxed in r²SCAN+rVV10, with a 7×7×7 mesh of k-points. It starts as a ferromagnet, and its largest moment in μB ends at 1.7 in HSE06-D3(BJ), 1.5 in RPBE, 1.4 in rev-vdW-DF2, 1.6 in r²SCAN+rVV10 and 1.7 in ωB97M-V."}, "known_errors": ["This sort missed our check against the temperatures at which chlorosilanes and TiCl₄ begin to etch fluoride powders, which tests only an order. Over 17 cases, the energy of an atom's whole removal from one flat face in r²SCAN+rVV10 put 28 of 38 like pairs (74%) in the measured order, where the mark was 75% and chance gives 50%. Those cases rest on seven slabs, and no other ligand or sort of surface was tested.", "A search with twice the effort and another seed led DFT to a form of one of the changed surfaces over 0.1 eV lower in 11 of 46 repeated cases (by up to 1.33 eV). Those repeats were made without any deeper search. On halides, slabs with 1.5 to 2.1 times the atoms changed 12 cases' energies by 0.076 eV on average (2.1% of their mean size), and by at most 0.22. VASP, on the same structures and where it found the same total moments, changed 26 cases' energies by 0.035 eV on average (1.3% of their mean size), and by at most 0.18. A finer k-mesh changed 24 cases' energies by 0.007 eV on average (0.2% of their mean size), and by at most 0.08.", "With two or more ligands on the atom, one search alone can miss a far lower form. ", "Molecules and crystals passed our check of the changes between like cases, against measured or tabulated enthalpies, which include the vibrations that these energies lack. r²SCAN+rVV10's mean errors, with their shares of the enthalpies' mean size, were 0.17 eV (5%) for 19 sublimations of halides, 0.10 eV (9%) for 13 gaseous dimers and adducts, 0.31 eV (33%) for 9 gas reactions that each exchange two to four F for Cl (half of it from InF₃ alone) and 0.33 eV (35%) for 4 reactions that form gaseous acetylacetonates. In the first two groups its values mostly lie above the enthalpies. On r²SCAN+rVV10's structures the four shares were 4, 8, 50 and 52% in HSE06-D3(BJ); 11, 10, 39 and 46% in rev-vdW-DF2; 43, 42, 41 and 53% in RPBE; 4, 5, 35 and 24% in ωB97M-V.", "Energies are electronic ones, extrapolated to no smearing, with no zero-point, thermal or entropy terms and no spin–orbit coupling. They hold for this slab and coverage, and the slab's size wasn't varied for this case.", "These are differences between minima. No barrier was calculated, nor any decomposition of the ligands, and each gas is the one written molecule, though some would condense or form larger ones."], "values": [{"quantity": "energy to take up the last ligand from its acid", "definition": "[the starting surface] + Hhfac → [the surface with 1 hfac on its Ni atom and 1 Cl fewer] + HCl", "eV": {"r²SCAN+rVV10": 0.32, "HSE06-D3(BJ)": 0.54, "rev-vdW-DF2": 0.5, "RPBE": 1.04, "ωB97M-V": 0.3}, "agreement": "The 4 methods with dispersion agree on the sign, and span 0.24 eV, or 75% of r²SCAN+rVV10's value. RPBE, without dispersion, has the same sign as r²SCAN+rVV10."}, {"quantity": "energy for the atom to leave with its ligands", "definition": "[the surface with 1 hfac on its Ni atom and 1 Cl fewer] → [the surface without its Ni atom and 2 Cl] + NiCl(hfac)", "eV": {"r²SCAN+rVV10": 2.81, "HSE06-D3(BJ)": 2.53, "rev-vdW-DF2": 2.15, "RPBE": 0.38, "ωB97M-V": 2.88}, "agreement": "The 4 methods with dispersion agree on the sign, and span 0.73 eV, or 26% of r²SCAN+rVV10's value. RPBE, without dispersion, has the same sign as r²SCAN+rVV10."}, {"quantity": "energy for the atom to leave as its plain halide", "definition": "[the starting surface] → [the surface without its Ni atom and 2 Cl] + NiCl₂", "eV": {"r²SCAN+rVV10": 3.42, "HSE06-D3(BJ)": 3.31, "rev-vdW-DF2": 2.75, "RPBE": 1.39, "ωB97M-V": 3.47}, "agreement": "The 4 methods with dispersion agree on the sign, and span 0.72 eV, or 21% of r²SCAN+rVV10's value. RPBE, without dispersion, has the same sign as r²SCAN+rVV10."}, {"quantity": "energy of the whole removal from this site", "definition": "[the starting surface] + Hhfac → [the surface without its Ni atom and 2 Cl] + NiCl(hfac) + HCl", "eV": {"r²SCAN+rVV10": 3.13, "HSE06-D3(BJ)": 3.07, "rev-vdW-DF2": 2.64, "RPBE": 1.42, "ωB97M-V": 3.19}, "agreement": "The 4 methods with dispersion agree on the sign, and span 0.55 eV, or 18% of r²SCAN+rVV10's value. RPBE, without dispersion, has the same sign as r²SCAN+rVV10."}, {"quantity": "energy of the whole removal from the bulk crystal", "definition": "[one Ni atom's share of the bulk crystal] + Hhfac → NiCl(hfac) + HCl", "eV": {"r²SCAN+rVV10": 2.32, "HSE06-D3(BJ)": 2.33, "rev-vdW-DF2": 1.92, "RPBE": 0.92, "ωB97M-V": 2.34}, "agreement": "The 4 methods with dispersion agree on the sign, and span 0.42 eV, or 18% of r²SCAN+rVV10's value. RPBE, without dispersion, has the same sign as r²SCAN+rVV10."}], "notes": ["HSE06-D3(BJ)'s values are less sure, since the program warned of the surface with 1 hfac on its Ni atom and 1 Cl fewer (dispersion reference change).", "D3's coefficients for Ni switch near these structures, by a step of about 0.05 eV for each such atom, so HSE06-D3(BJ)'s values, and any that build on them, are less sure."], "states": {"about": "All of these are r²SCAN+rVV10's, unless a key names another method. An atom's number is its place in the cell, and a bonded neighbour is any atom within about 1.3 times the sum of the covalent radii. Atoms' moments are Hirshfeld's. A slab's gap and edges are those of the whole thin slab at its k-points, surface states and underside included, so they aren't the material's own. Where a molecule has no bound empty level, its LUMO is a state of its box. The dipole is the whole cell's, and is positive where its positive end is on top. Numbers differ from state to state. Positions are those of the reacting atom, its ligands and their bonded neighbours, or of the atoms around a vacancy, with the vacuum along +z.", "each": [{"state": "the starting surface", "formula": "Ni₂₄Cl₄₈", "bonded_neighbours_Å": {"Ni23": "Cl61 2.30, Cl66 2.30, Cl48 2.32, Cl58 2.41, Cl57 2.41"}, "bonds_that_tie_it_to_the_surface_Å": {"Ni23": [2.3, 2.3, 2.32, 2.41, 2.41]}, "bader_charges_e": {"Ni23": 1.11}, "moments_muB": {"cell": 48.0, "Ni23": 1.62, "sizes on the other Ni": "1.59 to 1.62"}, "gap_eV": {"r²SCAN+rVV10": 1.77, "HSE06-D3(BJ)": 3.66}, "band_edges_from_the_vacuum_eV": {"r²SCAN+rVV10": {"highest_filled": -6.74, "lowest_empty": -4.97}, "HSE06-D3(BJ)": {"highest_filled": -7.54, "lowest_empty": -3.88}}, "dipole_e_Å": 0.0, "positions_Å": "Ni23 9.66 1.98 13.49; Cl48 9.74 2.10 11.17; Cl57 9.17 4.34 13.56; Cl58 12.03 2.41 13.56; Cl61 10.26 -0.20 13.86; Cl66 7.41 1.73 13.87"}, {"state": "the surface with 1 hfac on its Ni atom and 1 Cl fewer", "formula": "Ni₂₄C₅HO₂Cl₄₇F₆", "other_starts_relaxed_by_dft_lie_higher_by_eV": [0.0, 0.4, 0.52], "bonded_neighbours_Å": {"Ni23": "O72 1.98, O84 2.13, Cl61 2.36, Cl57 2.41, Cl58 2.41, Cl48 2.45"}, "bonds_that_tie_it_to_the_surface_Å": {"Ni23": [2.36, 2.41, 2.41, 2.45]}, "ligands'_bonds_to_metal_atoms_Å": ["hfac: O72–Ni23 1.98, O84–Ni22 2.19, O84–Ni23 2.13"], "rise_from_its_starting_place_Å": 0.36, "bader_charges_e": {"Ni23": 1.21, "O72": -1.16, "O84": -1.21, "sum over the ligands": -0.72}, "moments_muB": {"cell": 48.0, "Ni23": 1.62, "sizes on the other Ni": "1.59 to 1.64"}, "gap_eV": {"r²SCAN+rVV10": 1.49, "HSE06-D3(BJ)": 3.36}, "band_edges_from_the_vacuum_eV": {"r²SCAN+rVV10": {"highest_filled": -6.75, "lowest_empty": -5.26}, "HSE06-D3(BJ)": {"highest_filled": -7.56, "lowest_empty": -4.2}}, "dipole_e_Å": 0.01, "positions_Å": "Ni22 6.92 4.09 13.62; Ni23 9.83 2.26 13.84; Cl48 9.72 2.17 11.40; Cl57 9.22 4.58 13.61; Cl58 12.21 2.49 13.54; Cl61 10.29 -0.05 13.95; O72 10.25 2.48 15.76; C73 9.58 1.94 16.66; C74 10.30 1.88 18.02; F75 10.37 3.12 18.54; F76 11.54 1.42 17.88; F77 9.66 1.10 18.90; C78 8.28 1.43 16.56; C79 7.46 1.65 15.47; C80 6.00 1.21 15.67; F81 5.35 1.14 14.52; F82 5.36 2.07 16.47; F83 5.94 0.00 16.26; O84 7.76 2.21 14.36; H85 7.85 0.92 17.42"}, {"state": "Hhfac", "formula": "C₅H₂O₂F₆", "bonded_neighbours_Å": {"H1": "O14 1.01"}, "bader_charges_e": {"H1": 0.65, "O14": -1.16}}, {"state": "HCl", "formula": "HCl", "bonded_neighbours_Å": {"H1": "Cl2 1.28"}, "bader_charges_e": {"H1": 0.29, "Cl2": -0.29}}, {"state": "the surface without its Ni atom and 2 Cl", "formula": "Ni₂₃Cl₄₆", "other_starts_relaxed_by_dft_lie_higher_by_eV": [0.0, 1.11], "bonded_neighbours_Å": {"Cl47": "Ni19 2.32, Ni16 2.32", "Cl57": "Ni23 2.20, Ni19 2.41", "Cl56": "Ni22 2.20, Ni16 2.41", "Ni23": "Cl57 2.20, Cl59 2.24, Cl60 2.29, Cl58 2.30", "Ni22": "Cl56 2.20, Cl63 2.24, Cl54 2.29, Cl45 2.29", "Cl59": "Ni23 2.24, Ni17 2.34", "Ni21": "Cl52 2.36, Cl53 2.37, Cl55 2.38, Cl58 2.40, Cl33 2.40, Cl60 2.44", "Ni17": "Cl61 2.29, Cl33 2.32, Cl59 2.34, Cl48 2.39, Cl60 2.41"}, "moments_muB": {"cell": 46.0, "sizes on the other Ni": "1.59 to 1.64"}, "gap_eV": {"r²SCAN+rVV10": 1.41, "HSE06-D3(BJ)": 3.27}, "dipole_e_Å": 0.2, "positions_Å": "Ni17 15.47 -1.84 13.50; Ni21 15.00 0.59 11.11; Ni22 6.77 4.25 13.47; Ni23 12.85 0.17 13.47; Cl47 9.73 2.09 11.12; Cl56 8.97 4.28 13.61; Cl57 12.05 2.21 13.61; Cl59 13.18 -2.00 13.97"}, {"state": "NiCl(hfac)", "formula": "NiC₅HO₂ClF₆", "other_starts_relaxed_by_dft_lie_higher_by_eV": [0.28], "bonded_neighbours_Å": {"Ni1": "O15 1.88, O3 1.88, Cl2 2.07"}, "bader_charges_e": {"Ni1": 1.17, "Cl2": -0.54, "O3": -1.16, "O15": -1.16}, "moments_muB": {"molecule": 2.0, "Ni1": 1.6, "Cl2": 0.21}, "homo_lumo_gap_eV": {"r²SCAN+rVV10": 1.87, "HSE06-D3(BJ)": 3.96}, "positions_Å": "Ni1 10.43 9.93 7.95; Cl2 11.17 10.34 6.06; O3 8.64 9.86 8.51; C4 8.19 9.05 9.37; C5 6.68 9.19 9.61; F6 6.42 10.40 10.11; F7 6.02 9.05 8.46; F8 6.22 8.27 10.47; C9 8.92 8.11 10.10; C10 10.30 8.02 9.99; C11 11.07 7.05 10.90; F12 10.26 6.29 11.64; F13 11.84 6.24 10.16; F14 11.86 7.74 11.72; O15 11.05 8.68 9.22; H16 8.40 7.47 10.81"}, {"state": "NiCl₂", "formula": "NiCl₂", "bonded_neighbours_Å": {"Ni1": "Cl3 2.04, Cl2 2.04"}, "bader_charges_e": {"Ni1": 0.99, "Cl3": -0.49}, "moments_muB": {"molecule": 2.0, "Ni1": 1.55, "Cl2": 0.22, "Cl3": 0.22}}]}, "run_times": ["r²SCAN+rVV10 relaxation in our DFT code, with the learned potential PET-MAD choosing the steps, 11 runs (69 to 85 atoms): 149 to 634 s each on 16 vCPUs (AMD EPYC).", "r²SCAN+rVV10 single point in our DFT code, with a search for lower electronic states, 11 runs (69 to 85 atoms): 85 to 247 s each on 16 vCPUs (AMD EPYC).", "search for low forms with the learned potential PET-MAD and D3(BJ), 3 runs (69 to 85 atoms): 709 to 751 s each on 16 vCPUs (AMD EPYC, Intel Xeon).", "search for low forms with the learned potential PET-MAD and D3(BJ), 3 runs (69 to 72 atoms): 618 to 865 s each on 32 vCPUs (AMD EPYC, Intel Xeon).", "rev-vdW-DF2 single point in our DFT code, with a search for lower electronic states, 4 runs (69 to 85 atoms): 80 to 199 s each on 16 vCPUs (AMD EPYC).", "RPBE single point in our DFT code, with a search for lower electronic states, 4 runs (69 to 85 atoms): 42 to 82 s each on 16 vCPUs (AMD EPYC).", "HSE06-D3(BJ) single point in our DFT code, with a search for lower electronic states, 4 runs (69 to 85 atoms): 21 to 29 s each on one H200.", "ωB97M-V single point in our DFT code, with a search for lower electronic states, 4 runs (69 to 85 atoms): 49 to 75 s each on one H200.", "anneals by molecular dynamics, and relaxations with a learned potential, and not DFT, 3 runs (69 to 85 atoms): 103 to 121 s each on one shared H100.", "search for a molecule's low forms with the learned potential OrbMol-v2, 4 runs (2 to 16 atoms): 9 to 82 s each on 8 vCPUs (AMD EPYC, Intel Xeon).", "r²SCAN+rVV10 relaxation of a molecule in our DFT code, with the learned potential OrbMol-v2 choosing the steps, 5 runs (2 to 16 atoms): 13 to 358 s each on 16 vCPUs (AMD EPYC).", "r²SCAN+rVV10 single point of a molecule in our DFT code, with a search for lower electronic states, 3 runs (15 to 16 atoms): 29 to 305 s each on 16 vCPUs (AMD EPYC, Intel Xeon).", "rev-vdW-DF2 single point of a molecule in our DFT code, with a search for lower electronic states, 2 runs (15 to 16 atoms): 20 to 96 s each on 16 vCPUs (AMD EPYC).", "RPBE single point of a molecule in our DFT code, with a search for lower electronic states, 2 runs (15 to 16 atoms): 13 to 69 s each on 16 vCPUs (AMD EPYC).", "HSE06-D3(BJ) single point of a molecule in our DFT code, with a search for lower electronic states, 3 runs (3 to 16 atoms): 13 to 30 s each on one H200.", "ωB97M-V single point of a molecule in our DFT code, with a search for lower electronic states, 3 runs (3 to 16 atoms): 22 to 44 s each on one H200.", "r²SCAN+rVV10 single point of a molecule in our DFT code, with a search for lower electronic states, 2 runs (2 to 3 atoms): 37 to 88 s each on 8 vCPUs (AMD EPYC).", "rev-vdW-DF2 single point of a molecule in our DFT code, with a search for lower electronic states, 2 runs (2 to 3 atoms): 21 to 54 s each on 8 vCPUs (AMD EPYC).", "RPBE single point of a molecule in our DFT code, with a search for lower electronic states, 2 runs (2 to 3 atoms): 9 to 25 s each on 8 vCPUs (AMD EPYC).", "HSE06-D3(BJ) single point of a molecule in our DFT code, with a search for lower electronic states (2 atoms): 17 s on 8 vCPUs (AMD EPYC).", "ωB97M-V single point of a molecule in our DFT code, with a search for lower electronic states (2 atoms): 60 s on 8 vCPUs (AMD EPYC).", "r²SCAN+rVV10 single point of the bulk crystal in our DFT code, with a search for lower electronic states (3 atoms): 4 s on 16 vCPUs (AMD EPYC).", "rev-vdW-DF2 single point of the bulk crystal in our DFT code, with a search for lower electronic states (3 atoms): 5 s on 16 vCPUs (AMD EPYC).", "RPBE single point of the bulk crystal in our DFT code, with a search for lower electronic states (3 atoms): 4 s on 16 vCPUs (AMD EPYC).", "HSE06-D3(BJ) single point of the bulk crystal in our DFT code, with a search for lower electronic states (3 atoms): 46 s on 16 vCPUs (AMD EPYC).", "ωB97M-V single point of the bulk crystal in our DFT code, with a search for lower electronic states (3 atoms): 14 s on one H200."]}